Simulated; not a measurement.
{"formula": "Tl3BS3", "space_group": "P2_1/m", "property": "lattice thermal conductivity", "of": {"temperature_K": 600}, "method": {"name": "the phonons' Boltzmann equation with three-phonon, four-phonon and isotope scattering, and wave-like tunnelling between branches, on forces from r²SCAN", "program": "The DFT code, phono3py 4.13 and FourPhonon 1.3, with our own scripts for the force constants", "known_error": "In our tests near 300 K, some in PBEsol, crystals that were too anharmonic for this method or had imaginary modes came out at 0.3 to 4 times the measured value."}, "notes": ["An element's sites are numbered in the order in which the structure lists them.", "Wavevectors q are in the reciprocal axes of the conventional cell.", "The vibrations are calculated without spin–orbit coupling, which can shift them with such heavy atoms.", "The remaining notes are on the crystal's structure and ground state.", "The gap in r²SCAN is typically 20 to 30% too narrow, by our tests.", "With spin–orbit coupling a gap in r²SCAN is usually too narrow, so it needn't be nearer the real one than the gap without."], "caution": "Some of these results are doubtful; see the notes after them.", "structure": {"cell": {"a": 5.581, "b": 9.807, "c": 6.716, "beta": 97.71}, "sites": [["Tl", "2e", 0.1675, 0.25, 0.0168], ["Tl", "4f", 0.2772, 0.5517, 0.6728], ["B", "2e", 0.6102, 0.25, 0.7393], ["S", "2e", 0.3252, 0.25, 0.5713], ["S", "4f", 0.2497, 0.5881, 0.178]], "relaxed_in": "r²SCAN", "starting_structure": "a measured one from the Crystallography Open Database"}, "values": {"conductivity_W_per_m_K": null}, "ground_state": {"method": "r²SCAN", "program": "dft", "energy_above_hull_meV_per_atom": 0, "magnetic_order": "none"}, "notes_on_the_results": {"notes": ["The conductivity isn't settled, since at 600 K the calculated widths of its phonons are on average 42.2% of their frequencies, counting none as over 100%, and we trust this perturbation theory only up to 8%. Without four-phonon scattering, whose calculated rates are unsure once they are so high, the mean width would be 18.1%. The fitted force constants give no imaginary phonon.", "The solution itself came to 0.28 W/(m K), as a mean over directions. That and the figures below may be far off, and count as no values. In our tests, crystals that were too anharmonic mostly came out at 0.4 to 0.9 times their measured conductivities, but CuI at 4 times. The force constants were fitted to the forces in 100 randomly displaced supercells, with Born charges found by perturbation theory with r²SCAN.", "By direction, the solution came to 0.27 W/(m K) along a, 0.34 along b and 0.20 along c, and its principal values are 0.14, 0.34 and 0.35. The lowest lies 32° from c.", "The heat capacity is 1.53 MJ/(m³ K). In displacements as large as classical thermal motion's, the cubic forces are 29% of the harmonic ones. The strongest bonds set that figure, which says little of a loosely held atom. Over all the modes, most of which carry little heat, the phonons' widths are on average 42.2% of their frequencies, and would be 18.1% without four-phonon scattering. Four-phonon collisions make 52% of the scattering of those that carry the heat.", "Half of the heat is carried by phonons below 17 cm⁻¹, and nine tenths below 112, in a spectrum that reaches 828 and whose widest gap runs from 441 to 807. Half is carried by free paths of over 0.70 nm, in modes that hold 1.3% of the heat capacity. Half is carried by phonons that are faster than 0.91 km/s, and half by those that live longer than 0.97 ps. These medians follow whichever modes still carry the heat, so more scattering can raise them. Those figures are of the mean over directions. In the worst one, half of the heat is carried by modes that hold 0.82% of the heat capacity, and the carriers' velocities have a median component that way of 0.70 km/s, and their lifetimes a median of 0.96 ps. In the best, those are 0.65%, 0.71 km/s and 1.2 ps.", "By frequency, in steps of 20 cm⁻¹ from zero, the shares of the heat are 56, 17, 6, 4, 4, 4, 3 and 1%, with 5% above 160. By branch, counted from the lowest at each wavevector, the first 6 carry 20, 18, 19, 3, 4 and 3%, and the other 36 together 33%.", "These are the 8 modes with the largest shares of the heat on this mesh of 495 wavevectors, each with its number of equivalent wavevectors, its frequency, speed and lifetime, and their joint share: branch 3 at q = (0, 0, 1/9), ×2, 12 cm⁻¹, 2.1 km/s, 5.0 ps, 3.7%; branch 1 at q = (0, 0, 1/9), ×2, 5 cm⁻¹, 1.1 km/s, 16 ps, 3.2%; branch 3 at q = (0, 1/5, 0), ×2, 15 cm⁻¹, 2.0 km/s, 3.6 ps, 3.0%; branch 2 at q = (1/11, 0, 0), ×2, 6 cm⁻¹, 1.1 km/s, 11 ps, 2.2%; branch 3 at q = (0, 1/5, 1/9), ×4, 17 cm⁻¹, 1.7 km/s, 2.2 ps, 2.1%; branch 3 at q = (1/11, 0, 0), ×2, 9 cm⁻¹, 1.6 km/s, 4.8 ps, 2.1%; branch 2 at q = (0, 0, 1/9), ×2, 6 cm⁻¹, 1.0 km/s, 12 ps, 2.0%; branch 1 at q = (0, 1/5, 1/9), ×4, 8 cm⁻¹, 0.91 km/s, 5.9 ps, 1.7%. The modes nearest Γ also stand for the longer waves that the mesh misses, so their shares, and those of the lowest frequencies, depend on the mesh. The four-phonon rates are sampled at random, so the lifetime and share of a mode that is scattered mostly that way can be far off.", "It would be 23% higher without four-phonon scattering, the same with one isotope of each element, and the same by relaxation times. Tunnelling between modes gives 84% of it, or 0.23 W/(m K), which is left out of the shares of the heat above. Our own correction for the longest sound waves, which phono3py's mesh samples poorly, gives 2% of the conductivity. In grains of 100 nm, whose walls scatter every phonon, it is 0.28 W/(m K), or 100% as much. That includes 0.23 W/(m K) of tunnelling, which was calculated again with the walls' scattering added to the modes' widths. Of the heat in those grains, tunnelling aside, half is carried below 17 cm⁻¹ and nine tenths below 114, and the lowest three branches carry 55%. With tunnelling, the conductivity within such a grain is 0.26 W/(m K) along a, 0.34 along b and 0.20 along c. Tunnelling isn't calculated again for the mean values without four-phonon scattering and with one isotope of each element, but is held at 0.23 W/(m K).", "By the fitted force constants, the lowest optical mode at Γ is 20 cm⁻¹, with 96% of its kinetic energy on Tl (88% on Tl2); and the lowest mode of the waves that double the cell, at q = (1/2, 0, 1/2), is 10 cm⁻¹, with 98% of its kinetic energy on Tl (89% on Tl2). Under 40 cm⁻¹ the fit can be off by tens of cm⁻¹, and can hide a weak instability. A mode can be low because its atoms are heavy, so these shares needn't show which atom is held most loosely.", "At 600 K its phonons are strongly damped. Heat then also shifts their frequencies, which is left out, and can change the value by a third or more.", "A separate calculation of its harmonic spectrum, by frozen waves, found no imaginary mode at its own wavevectors."]}, "run_times": {"this_property": ["Drawing of randomly displaced supercells: 2 s on 4 vCPUs (AMD EPYC).", "r²SCAN single point, 102 runs: from 8 s (42 atoms, 2×2×2 k-mesh) to 37 s (70 atoms, 12 k-points) on 16 vCPUs, summing to 26 min.", "r²SCAN single point, 2 runs (56 atoms, 3 k-points): 22 s each on 4 vCPUs (AMD EPYC).", "r²SCAN DFPT permittivity and Born charges with their ground state (14 atoms, 40 k-points, further k-points of its own for the field's response): 69 s on 16 vCPUs (AMD EPYC).", "phono3py and FourPhonon, phonon Boltzmann transport with three-phonon scattering and randomly sampled four-phonon processes, after a fit of force constants to given forces (14 atoms, 495 three-phonon q-points): 4.0 min on 16 vCPUs (Intel Xeon).", "Together these used 8.4 vCPU-hours."]}}